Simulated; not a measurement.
{"kind": "the pinning of a ferroelectric domain wall by a point defect", "material": "AlN", "phase": "wurtzite (P6₃mc), whose non-polar parent has flat hexagonal layers. That phase is assumed, and needn't be the stable one, nor switch in practice", "condition": "on its own relaxed lattice", "wall": "180° wall on (11-20), the armchair inversion boundary", "defect": "Lu in place of Al, neutral", "site": "at (0.333, 0.667, 0) of the non-polar parent's cell", "method": "Plane-wave PAW DFT at 0 K, with no applied field and no zero-point energy, in our DFT code, whose builds are named with the runs below. The main method is r²SCAN+rVV10, on whose forces the structures were relaxed. The periodic cell has 240 sites and two walls, and is 23 Å long. Its vectors are held at the clean cell's, midway through a step. The defect repeats every 9.9 Å along the wall, one to 107 Å², and every energy is for that area. One wall was put at 6 places, 1.6 Å apart. At each, the defect began on its own site, wherever the switching had carried that, and its diffusion wasn't searched. Deep in a domain the defect lies 7.0 Å or more from either wall. Each time DFT relaxed it, the learned potential PET-MAD then relaxed 11 shaken copies, and DFT tried the lowest other forms that it found, and those from the wall's other places, if any. A wall's stated distance leaves out any slide or lean of under a fifth of a step. At its lowest place, the host's moves and any empty site count from a clean cell whose wall lies only about there, which can shift them by 0.1 Å or more. A climbing elastic band joins each place to the next. It began on the clean wall's path, and on another too where PET-MAD found a lower one from other orders of the moving rows. The wall was held flat, so that all the rows of atoms in one plane reverse together, and PET-MAD proposed the band's steps. A wall that moves row by row meets lower barriers. The values in r²SCAN, PBEsol, LDA and HSE06 are single points on the main method's structures, stretched to each one's own lattice, which tend to agree better than separate relaxations would. Our DFT code's energies are on a shifted 2×2×1 k-mesh, at a cutoff of 540 eV (510 in HSE06). Its search for lower electronic states was on for each of those points, which were closed shells, without spin.", "numerical_checks": "For 55 cases in AlN, GaN and ZnO, a cell of 1.5 or 2 times the area, with longer columns, changed 54 bindings by 0.012 eV on average (7% of their mean size, and 0.15 eV at most, though some under 0.04 eV rose by half or more), and one by 0.22 eV, or 46% (GaN's N vacancy with a charge of +3, which took another form in the wider cell). But the barrier through the defect, less the clean wall's, fell in 46 of the 47 that have one, on average by about 100% of its mean size, and in nine enough to change its sign. For three defects in PbTiO₃, at 2.25 times the area, those two changes were 27% and 87%. For six at HfO₂'s Pbca wall, at twice the area, they were 7% and 104%, and for a charged vacancy the second changed sign. At another of HfO₂'s (010) walls three bindings fell by 8 to 38%, most for a charged vacancy that had held the wall partway through a step. So barriers, and such bindings, hold only for the cell that is named. Other walls of fluorites, and the niobates, hadn't been compared so. In 16 cases VASP's bindings on the same structures differed by 4% on average. Three times as many shaken copies changed none of 15 defects in AlN, HfO₂ and PbTiO₃ by over 1 meV, but shakes can miss a lower form altogether. Only fluorites can have had such starts, and the method says if they did. ", "series": ["The 180° wall on (11-20), the armchair inversion boundary, in AlN, on its own relaxed lattice, with a defect at (0.333, 0.667, 0) of the non-polar parent's cell, in a supercell of 240 sites, changing the defect"], "lab_check": "No measured barrier or binding energy was found, nor any directly measured wall energy, so those are unchecked. The main method met five of six marks on walls' structure and gap, which were set beforehand. At GaN's (10-10) wall one domain's Ga layers lie 7.5 pm along c from the other's N layers, against a measured 8 ± 1 (7% less), and the wall expands by 4.7 pm, against 0 ± 4, which is the miss (1.7% of the planes' spacing; Labat et al., doi:10.1021/acsnano.5b03857). That plane is lower than (11-20), as is seen. The gap there is unchanged within 0.4%, where luminescence suggests a fall of 0.55% (arXiv:1607.04036). That met its mark only barely, so small changes of a gap shouldn't be trusted. In GaN with 31% Sc, the steps between facing columns are 2% larger for the metals, and 15% smaller for N, than those imaged in a film that its authors modelled at that share (arXiv:2312.08645).", "frame": "The wall lies in the xy plane, with the domain A above it and B below, and a step moves it upwards, so that B grows. From the non-polar parent, A's cations are shifted against its anions towards +x, and B's towards −x, and at a 90° wall both towards +z as well. A row is a line of atoms along x.", "meanings": "The binding energy is how far the lowest of the wall's places lies below the defect deep in the domain that it prefers. It's about zero or negative for a defect that repels the wall. The highest climb is the largest rise from any place to a later one as the wall passes, where steps beyond those calculated are taken to have the clean barrier.", "binding_energy_eV": {"r²SCAN+rVV10": 0.026, "r²SCAN": 0.026, "PBEsol": 0.02, "LDA": 0.021, "HSE06": 0.025}, "energy_deep_in_B_less_that_deep_in_A_eV": {"r²SCAN+rVV10": 0.0, "r²SCAN": 0.0, "PBEsol": 0.0, "LDA": 0.0, "HSE06": 0.0}, "clean_wall's_barrier_eV": {"r²SCAN+rVV10": 2.042, "r²SCAN": 2.048, "PBEsol": 1.873, "LDA": 1.946, "HSE06": 2.017}, "barrier_of_the_step_through_the_defect_upwards_and_downwards_eV": {"r²SCAN+rVV10": [1.862, 1.862], "r²SCAN": [1.876, 1.876], "PBEsol": [1.7, 1.7], "LDA": [1.762, 1.762], "HSE06": [1.844, 1.844]}, "highest_climb_to_pass_the_defect_upwards_and_downwards_eV": {"r²SCAN+rVV10": [2.138, 2.138], "r²SCAN": [2.149, 2.149], "PBEsol": [1.943, 1.943], "LDA": [2.015, 2.015], "HSE06": [2.109, 2.109]}, "agreement": "The methods agree on the sign of the defect's binding energy to the wall, and span 23% of the largest value. The methods agree on the sign of the barrier of the step through the defect, as the mean of its two directions, less the clean wall's, and span 7% of the largest value. The methods agree on the sign of the highest climb to pass the defect, in the harder direction, less the clean wall's barrier, and span 32% of the largest value.", "as_the_wall_passes": {"states": ["defect deep in A", "wall 3.9 Å below the defect", "top of band 1", "wall 2.3 Å below the defect", "top of band 2", "wall 0.8 Å below the defect", "top of band 3", "wall 0.8 Å above the defect", "top of band 4", "wall 2.3 Å above the defect", "top of band 5", "wall 3.9 Å above the defect", "defect deep in B"], "energies_eV": {"r²SCAN+rVV10": [0.0, -0.026, 2.068, 0.047, 2.112, 0.018, 1.881, 0.018, 2.112, 0.047, 2.068, -0.026, 0.0], "r²SCAN": [0.0, -0.026, 2.07, 0.045, 2.122, 0.027, 1.903, 0.027, 2.122, 0.045, 2.07, -0.026, 0.0], "PBEsol": [0.0, -0.02, 1.898, 0.038, 1.922, -0.007, 1.693, -0.007, 1.923, 0.038, 1.899, -0.02, 0.0], "LDA": [0.0, -0.021, 1.973, 0.04, 1.993, -0.007, 1.755, -0.007, 1.993, 0.04, 1.973, -0.021, 0.0], "HSE06": [0.0, -0.025, 2.038, 0.043, 2.083, 0.002, 1.846, 0.002, 2.084, 0.044, 2.039, -0.025, 0.0]}}, "in_r²SCAN+rVV10": {"clean_wall_energy_mJ_per_m2": 299, "single_domain": {"lattice_Å": {"a": 3.104, "c": 4.973}, "change_of_polarisation_as_the_wall_passes_by_Berry_phases_µC_per_cm2": 269.7}, "deep_in_A": {"Lu in place of Al": {"distances_to_the_nearest_counter_ions_Å": [2.11, 2.11, 2.11, 2.15, 2.93], "Bader_charge": 1.93}, "furthest_move_of_a_host_atom": "N, by 0.25 Å"}, "deep_in_B": {"Lu in place of Al": {"distances_to_the_nearest_counter_ions_Å": [2.11, 2.11, 2.11, 2.15, 2.94], "Bader_charge": 1.93}, "furthest_move_of_a_host_atom": "N, by 0.25 Å"}, "at_the_lowest_of_the_wall's_places": {"Lu in place of Al": {"distances_to_the_nearest_counter_ions_Å": [2.11, 2.11, 2.12, 2.15, 2.93], "Bader_charge": 1.93}, "furthest_move_of_a_host_atom": "N, by 0.26 Å"}}, "from_the_last_filled_level_to_the_first_empty_one_on_the_k-mesh_deep_in_A_deep_in_B_and_at_the_lowest_place_eV": {"r²SCAN+rVV10": [5.44, 5.44, 5.43], "HSE06": [6.2, 6.2, 6.19], "with_the_walls_and_no_defect": {"r²SCAN+rVV10": 5.43, "HSE06": 6.19}}, "structure_in_r²SCAN+rVV10": {"about": "The atoms within 3.9 Å of the defect at the lowest of the wall's places, in Å from it.", "atoms": ["Lu 0.000 0.000 0.000", "N -0.595 -1.000 1.763", "N -0.594 2.027 0.006", "N -0.603 -1.006 -1.764", "N 2.148 0.004 0.004", "N -2.933 0.004 0.004", "Al -2.456 -0.920 -1.611", "Al -2.457 -0.918 1.614", "Al -2.457 1.859 0.008", "Al 0.052 0.014 -3.147", "Al 0.070 -2.722 -1.605", "Al 0.066 -2.724 1.609", "Al 0.070 2.755 -1.569", "Al 0.067 2.753 1.578", "Al 2.609 -0.898 1.577", "Al 2.611 -0.901 -1.572", "Al 2.610 1.816 0.008", "Al 0.068 -0.008 3.180", "N -0.513 -3.557 0.004", "N -0.505 1.791 -3.080", "N -0.512 1.797 3.113", "N 1.977 0.005 -3.088", "N 1.967 -2.678 -1.555", "N 1.971 -2.681 1.567", "N 1.966 2.700 -1.543", "N 1.972 2.697 1.557", "N 1.972 0.001 3.117"]}, "run_times": ["r²SCAN+rVV10 relaxation of the unit cell in our DFT code, with starts or steps proposed by the learned potential PET-MAD, and its Berry phases (4 atoms): 26 s on 8 vCPUs (AMD EPYC).", "r²SCAN+rVV10 relaxations and elastic bands of a clean wall in our DFT code, with starts or steps proposed by the learned potential PET-MAD (60 atoms): 322 s on 8 vCPUs (AMD EPYC).", "r²SCAN+rVV10 single points in our DFT code, with a search for lower electronic states (60 atoms): 61 s on 8 vCPUs (AMD EPYC).", "r²SCAN+rVV10 relaxations and elastic bands of the clean wall in the defect's cell, in our DFT code, with starts or steps proposed by the learned potential PET-MAD (240 atoms): 3,493 s on 16 vCPUs (AMD EPYC).", "r²SCAN+rVV10 relaxations of the defect with the wall at one place, in our DFT code, with starts or steps proposed by the learned potential PET-MAD, 8 runs (240 atoms): 141 to 338 s each on 16 vCPUs (AMD EPYC, AMD EPYC 9755, Intel Xeon, Intel Xeon 6975P-C, Intel Xeon Platinum 8488C).", "r²SCAN+rVV10 relaxations in our DFT code, where the defect's forms at the wall's places differed, from each other's: 5 s on 16 vCPUs (Intel Xeon).", "r²SCAN+rVV10 elastic bands of one step of the wall, in our DFT code, with starts or steps proposed by the learned potential PET-MAD, 5 runs (240 atoms): 1,503 to 4,404 s each on 16 vCPUs (Intel Xeon, Intel Xeon Platinum 8488C).", "r²SCAN+rVV10 single points in our DFT code, with a search for lower electronic states, 2 runs (240 atoms): 378 to 1,719 s each on 16 vCPUs (AMD EPYC, Intel Xeon).", "r²SCAN relaxation of the unit cell in our DFT code, with starts or steps proposed by the learned potential PET-MAD, and its Berry phases (4 atoms): 22 s on 8 vCPUs (AMD EPYC).", "r²SCAN single points in our DFT code, with a search for lower electronic states, 2 runs (240 atoms): 559 to 807 s each on 16 vCPUs (Intel Xeon).", "PBEsol relaxation of the unit cell in our DFT code, with starts or steps proposed by the learned potential PET-MAD, and its Berry phases (4 atoms): 20 s on 8 vCPUs (AMD EPYC).", "PBEsol single points in our DFT code, with a search for lower electronic states, 2 runs (240 atoms): 165 to 439 s each on 16 vCPUs (AMD EPYC, Intel Xeon).", "LDA relaxation of the unit cell in our DFT code, with starts or steps proposed by the learned potential PET-MAD, and its Berry phases (4 atoms): 17 s on 8 vCPUs (AMD EPYC).", "LDA single points in our DFT code, with a search for lower electronic states, 2 runs (240 atoms): 189 to 372 s each on 16 vCPUs (AMD EPYC, Intel Xeon).", "HSE06 relaxation of the unit cell in our DFT code, with starts or steps proposed by the learned potential PET-MAD (4 atoms): 19 s on 8 vCPUs (AMD EPYC).", "HSE06 single points in our DFT code, with a search for lower electronic states (240 atoms): 85 s on one H200.", "HSE06 single points in our DFT code, with a search for lower electronic states (240 atoms): 7,718 s on 16 vCPUs (AMD EPYC)."]}